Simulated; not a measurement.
{"formula": "La3Pd7Ge4", "space_group": "C2/m", "property": "plasma frequency and Fermi velocity", "method": {"name": "r²SCAN", "program": "The DFT code and BoltzTraP2 26.3.1", "known_error": "In our tests on 28 metals, its plasma frequencies missed the measured ones by 13% in the median and were mostly too high, most of all in the magnets Fe and FeSn, at 1.7 and 2.6 times the measured."}, "notes": ["BoltzTraP2 interpolated the bands from 1662 irreducible k-points. The sums over the Fermi surface are at 300 K, without spin–orbit coupling. The plasma frequency is Drude's, unscreened. All electrons are taken to have one mean free path λ, which isn't calculated. Correlations that make electrons heavier are left out."], "structure": {"cell": {"a": 16.246, "b": 4.197, "c": 9.779, "beta": 126.22}, "sites": [["La", "2a", 0, 0, 0], ["La", "4i", 0.3268, 0, 0.3314], ["Pd", "2c", 0, 0, 0.5], ["Pd", "4i", 0.1702, 0, 0.4226], ["Pd", "4i", 0.3053, 0, 0.9662], ["Pd", "4i", 0.4925, 0, 0.727], ["Ge", "4i", 0.11, 0, 0.8277], ["Ge", "4i", 0.3348, 0, 0.7261]], "relaxed_in": "r²SCAN", "starting_structure": "a calculated one from the Alexandria database"}, "values": {"plasma_frequency_eV": 2.68, "rms_fermi_velocity_1e5_m_per_s": 3.35, "resistivity_times_mean_free_path_1e-16_ohm_m2": 24.7, "lowest_plasma_frequency_eV": 2.33, "highest_plasma_frequency_eV": 3.08, "resistivity_times_mean_free_path_along_best_axis_1e-16_ohm_m2": 18.7, "resistivity_times_mean_free_path_along_worst_axis_1e-16_ohm_m2": 35.9}, "ground_state": {"method": "r²SCAN", "program": "dft", "energy_above_hull_meV_per_atom": 34, "magnetic_order": "none"}, "notes_on_the_results": {"notes": ["The plasma frequency is 3.08 eV along b, 2.57 at 11° from c and 2.33 at 11° from the normal to the bc plane, with a root mean square of 2.68. On their own k-mesh, these sums have 0.47 states per eV and atom at the Fermi level.", "The resistivity times λ is 18.7 × 10⁻¹⁶ Ω m² along b, 25.0 at 10° from c and 35.9 at 10° from the normal to the bc plane, with a harmonic mean of 24.7."]}, "run_times": {"this_property": ["r²SCAN single point with band energies, 8 runs (14 atoms, 160 k-points): from 18 s (bands at 85 k-points) to 73 s (bands at 831 k-points) on 16 vCPUs (AMD EPYC), summing to 5.4 min.", "BoltzTraP2, band interpolation and Boltzmann transport, 4 runs (14 atoms, 7 bands): from 4 s (85 irreducible k-points) to 12 s (1,662 irreducible k-points) on 4 vCPUs (AMD EPYC), summing to 26 s.", "Together these used 88 vCPU-minutes."]}}